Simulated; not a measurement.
{"formula": "Cr5S4", "space_group": "I4/m", "property": "magnetic ground state among collinear orders", "method": {"name": "r²SCAN", "program": "dft", "known_error": "On metals of V to Ni other than oxides and halides in our tests, it told rightly whether a magnet has a net moment or is an antiferromagnet in 82 of 96, made strong magnets' net moments 14% too large on average, and gave moments to 13 of 22 that have no magnetic order. Its competing phases and elements may have used any of our builds. Put on one zero, their energies agreed within 0.13 meV per atom in nine of ten, but about one magnetic run in fifty ended in another state."}, "notes": ["The moments are spins alone, and a site's is that within a sphere whose radius is about 0.4 of its atom's shortest bond.", "A label such as Cr1 counts that element's sites, in the structure's order.", "Plain r²SCAN's moments in the antiferromagnetic metals that we tested were about right where the measured ones are large, but 1 to 2 μB too high where those are about 2 μB or less. Plain r²SCAN also gives moments, small or large, to many metals that have no magnetic order.", "r²SCAN's large moments on Cr made several metals' volumes over 5% too large in our tests.", "r²SCAN puts the magnetic metals Cr, Fe and Co too low in energy beside many of their compounds, so this crystal's energy above the hull may be too high."], "caution": "Some of these results are doubtful; see the notes after them.", "structure": {"cell": {"a": 9.192, "c": 3.505}, "sites": [["Cr", "2a", 0, 0, 0], ["Cr", "8h", 0.2954, 0.3795, 0], ["S", "8h", 0.0627, 0.2548, 0]], "relaxed_in": "r²SCAN", "starting_structure": "a calculated one from the Open Quantum Materials Database"}, "values": {"magnetic_order": "antiferromagnetic", "kind_of_order_is_decided_in_this_method": true, "net_moment_μB_per_formula_unit": 0.0, "site_moments_μB": {"Cr1": [2.73, -2.73], "Cr2": [3.23, -3.23]}, "list_of_orders": [{"order": "the ground state's order (spins opposed in all of the Cr1–Cr2 pairs at 2.82 Å, all of the Cr2–Cr2 pairs at 3.39 Å, none of the Cr1–Cr2 pairs at 4.64 Å and none of the Cr2–Cr2 pairs at 4.73 Å)", "energy_meV_per_magnetic_atom": -89}, {"order": "spins opposed in half of the Cr1–Cr2 pairs at 2.82 Å, half of the Cr2–Cr2 pairs at 3.39 Å, half of the Cr1–Cr2 pairs at 4.64 Å and none of the Cr2–Cr2 pairs at 4.73 Å", "energy_meV_per_magnetic_atom": -41}, {"order": "spins opposed in all of the Cr1–Cr2 pairs at 2.82 Å, none of the Cr2–Cr2 pairs at 3.39 Å, all of the Cr1–Cr2 pairs at 4.64 Å and none of the Cr2–Cr2 pairs at 4.73 Å", "energy_meV_per_magnetic_atom": 0}]}, "ground_state": {"method": "r²SCAN", "program": "dft", "energy_above_hull_meV_per_atom": 65}, "notes_on_the_results": {"notes": ["By their coarse meshes of k-points, the list's energies can be several meV off.", "Spins are opposed in all of the Cr1–Cr2 pairs at 2.80 Å and in half of the Cr2–Cr2 pairs at 3.08 Å. The spins form alternating (001) layers, 1.8 Å apart.", "This is the lowest state found from 17 collinear starts. The list's distances and energies, per Cr, are from rougher runs with fewer k-points, on the structure relaxed from parallel spins. With the two compared states relaxed and with the full k-points, this state lies 134 meV per Cr below the state that parallel spins led to. Some spins of a parallel start turned over by themselves, so there is no relaxed parallel state to compare with. The list leaves out further states, from +12.9 up."]}}